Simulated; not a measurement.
{"formula": "Ba8IrPt2Au", "space_group": "Cmmm", "property": "surface energy and work function", "of": {"face": "(0 0 1)", "termination": "half a plane of Ba2Au, with Pt at 2.36 Å beneath it as cut"}, "method": {"name": "r²SCAN on a slab", "program": "dft", "known_error": "In our r²SCAN tests, work functions were 0.2 eV too low on average and up to 0.7 (37 faces of 16 crystals), and five elements' mean surface energies within 21% of measurement; compounds' are untested."}, "notes": ["The surface stress is rough: in our test on one face of a metal, it went from 0.8 to 1.9 N/m with the mesh and the thickness.", "The cut leaves half of one plane on each side, and a face that ends in a whole plane can have very different values.", "The cut breaks 3.5 Ba–Au (3.27 Å) and 3.5 Ba–Pt (3.12 Å) bonds per nm², for the two new faces together.", "The slab is bare and stoichiometric. A learned potential (PET-OMat) chose its cut and starting positions, from which r²SCAN relaxed it. A reconstruction may have been missed, and no other thickness was tried.", "The values leave out spin–orbit coupling."], "values": {"surface_energy_J_per_m2": 0.53, "work_function_eV": 2.25, "tensile_surface_stress_averaged_over_directions_N_per_m": 0.3, "outer_atoms_move_out_from_slab_middle_A": {"Au": -0.15, "Ba": -0.28}}, "structure": {"cell": {"a": 10.637, "b": 10.68, "c": 9.334}, "sites": [["Ba", "4i", 0, 0.2918, 0], ["Ba", "4j", 0, 0.3097, 0.5], ["Ba", "8o", 0.2011, 0, 0.2348], ["Ir", "2a", 0, 0, 0], ["Pt", "4l", 0, 0.5, 0.2466], ["Au", "2d", 0, 0, 0.5]], "relaxed_in": "r²SCAN", "starting_structure": "a calculated one from the Alexandria database", "slab": {"atoms": 48, "thickness_A": 18.7, "surface_cell": {"a": 7.54, "b": 15.07, "gamma": 89.8}}}, "ground_state": {"method": "r²SCAN", "program": "dft", "energy_above_hull_meV_per_atom": 3, "magnetic_order": "none"}, "notes_on_the_results": {"notes": ["Another cut of this face gives 0.52 J/m², as the mean of its two sides.", "The remaining notes are on the crystal's structure and ground state.", "The crystal's relaxation began in space group P2/m with 12 atoms in the primitive cell, and ended within 0.03 Å of the higher symmetry of space group Cmmm."]}, "run_times": {"this_property": ["The learned potential PET-OMat, first guess at the structure, which DFT may not use (12 atoms): 10 s on 4 vCPUs (AMD EPYC).", "The learned potential PET-OMat, screening and relaxations of candidate slabs, 4 runs (at most 112 atoms): from 37 s (1 face) to 5.8 min (13 faces) on 16 vCPUs (AMD EPYC), summing to 8.7 min.", "r²SCAN relaxation in a fixed cell, 5 runs (cell with vacuum): from 59 s (24 atoms, 25 k-points, 4 steps) to 3.6 min (48 atoms, 12 k-points, 7 steps) on 16 vCPUs, summing to 12 min.", "r²SCAN single point, 10 runs: from 35 s (12 atoms, 448 k-points) to 3.0 min (48 atoms, 24 k-points, cell with vacuum) on 16 vCPUs (AMD EPYC), summing to 13 min.", "Together these used 8.8 vCPU-hours.", "These runs were for 5 cuts of its faces together."]}}